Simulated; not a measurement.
{"series": "K in the voids of amorphous diborides", "what_changes": "the metal", "about": "These values are gathered from the members' own records, and the series may have further members that aren't given here. A pair of members is compared in the methods that have both. The methods disagree on it if two put it in opposite orders, each by more than any stated margin, and it's otherwise too close to tell if one is within that margin. Signs are counted likewise. A percentage is null where the mean size is within the margin. Agreement between methods doesn't show that they're right.", "quantities": [{"quantity": "the mean solution energy of an extra atom that was put into a void, against its element, in eV", "methods_and_checks": ["Plane-wave PAW DFT, on paths that a learned potential proposed, in cells of 100 to 120 atoms that learned potentials quenched. The other methods are single points on them, and PBEsol's and RPBE's are scaled to their own volumes. This missed its check. It rests on three loose measurements of Cu's activation energy, with a mark of 25% on average. The last probably includes the energy of solution, and our mean top over the element is 58% under it. We found no value that we could use for amorphous Ta–N, Ta–Si–N, Ti–Si–N, W–N or a carbide. In 32 scored cases in metallic glasses the same barrier was on average 53% off, and too low in all. So these single hops' barriers and rates shouldn't be taken for those of long-range diffusion. No solution energy was checked. Sites differ, so in nitrides and carbides a case's mean solution energy has a standard error of about 0.24 eV (34% of its typical size), and its mean barrier one of 0.23 eV (18%). In other hosts those are 0.16 eV (26%) and 0.18 eV (16%)."], "members": [{"member": "amorphous TiB₂", "note": "In 3 of 6 places it took a host atom's site. Its record has doubts on 3 of 6 places.", "r²SCAN": 3.14, "PBEsol": 2.97, "RPBE": 3.5}, {"member": "amorphous ZrB₂", "r²SCAN": 4.07, "PBEsol": 3.98, "RPBE": 4.43}, {"member": "amorphous TaB₂", "r²SCAN": 5.22, "PBEsol": 4.9, "RPBE": 5.44}], "agreement": {"margin": 0.05, "all methods": {"on_each_member's_sign": {"agree": 3, "disagree": 0}, "on_each_pair's_order": {"agree": 3, "disagree": 0}}, "PBEsol against r²SCAN": {"on_each_member's_sign": {"agree": 3, "disagree": 0}, "on_each_pair's_order": {"agree": 3, "disagree": 0}, "mean_difference": -0.193, "mean_absolute_difference_as_percent_of_the_mean_size": 4.7, "mean_absolute_difference_in_changes_between_members_as_percent_of_their_mean_size": 11.1}, "RPBE against r²SCAN": {"on_each_member's_sign": {"agree": 3, "disagree": 0}, "on_each_pair's_order": {"agree": 3, "disagree": 0}, "mean_difference": 0.313, "mean_absolute_difference_as_percent_of_the_mean_size": 7.6, "mean_absolute_difference_in_changes_between_members_as_percent_of_their_mean_size": 6.7}}}, {"quantity": "the mean barrier of the lowest single hop that was found from where it came to rest, in eV", "methods_and_checks": ["Plane-wave PAW DFT, on paths that a learned potential proposed, in cells of 100 to 120 atoms that learned potentials quenched. The other methods are single points on them, and PBEsol's and RPBE's are scaled to their own volumes. This missed its check. It rests on three loose measurements of Cu's activation energy, with a mark of 25% on average. The last probably includes the energy of solution, and our mean top over the element is 58% under it. We found no value that we could use for amorphous Ta–N, Ta–Si–N, Ti–Si–N, W–N or a carbide. In 32 scored cases in metallic glasses the same barrier was on average 53% off, and too low in all. So these single hops' barriers and rates shouldn't be taken for those of long-range diffusion. No solution energy was checked. Sites differ, so in nitrides and carbides a case's mean solution energy has a standard error of about 0.24 eV (34% of its typical size), and its mean barrier one of 0.23 eV (18%). In other hosts those are 0.16 eV (26%) and 0.18 eV (16%)."], "members": [{"member": "amorphous TiB₂", "note": "3 of 6 places gave a value. In 3 of 6 places it took a host atom's site. Its record has doubts on 3 of 6 places.", "r²SCAN": 3.78, "PBEsol": 3.79, "RPBE": 3.6}, {"member": "amorphous ZrB₂", "r²SCAN": 2.73, "PBEsol": 2.92, "RPBE": 2.63}, {"member": "amorphous TaB₂", "note": "5 of 6 places gave a value.", "r²SCAN": 1.98, "PBEsol": 2.12, "RPBE": 1.88}], "agreement": {"margin": 0.05, "all methods": {"on_each_member's_sign": {"agree": 3, "disagree": 0}, "on_each_pair's_order": {"agree": 3, "disagree": 0}}, "PBEsol against r²SCAN": {"on_each_member's_sign": {"agree": 3, "disagree": 0}, "on_each_pair's_order": {"agree": 3, "disagree": 0}, "mean_difference": 0.113, "mean_absolute_difference_as_percent_of_the_mean_size": 4.0, "mean_absolute_difference_in_changes_between_members_as_percent_of_their_mean_size": 10.0}, "RPBE against r²SCAN": {"on_each_member's_sign": {"agree": 3, "disagree": 0}, "on_each_pair's_order": {"agree": 3, "disagree": 0}, "mean_difference": -0.127, "mean_absolute_difference_as_percent_of_the_mean_size": 4.5, "mean_absolute_difference_in_changes_between_members_as_percent_of_their_mean_size": 4.4}}}, {"quantity": "the mean energy at that hop's top, against the guest's element, in eV", "methods_and_checks": ["Plane-wave PAW DFT, on paths that a learned potential proposed, in cells of 100 to 120 atoms that learned potentials quenched. The other methods are single points on them, and PBEsol's and RPBE's are scaled to their own volumes. This missed its check. It rests on three loose measurements of Cu's activation energy, with a mark of 25% on average. The last probably includes the energy of solution, and our mean top over the element is 58% under it. We found no value that we could use for amorphous Ta–N, Ta–Si–N, Ti–Si–N, W–N or a carbide. In 32 scored cases in metallic glasses the same barrier was on average 53% off, and too low in all. So these single hops' barriers and rates shouldn't be taken for those of long-range diffusion. No solution energy was checked. Sites differ, so in nitrides and carbides a case's mean solution energy has a standard error of about 0.24 eV (34% of its typical size), and its mean barrier one of 0.23 eV (18%). In other hosts those are 0.16 eV (26%) and 0.18 eV (16%)."], "members": [{"member": "amorphous TiB₂", "note": "3 of 6 places gave a value. In 3 of 6 places it took a host atom's site. Its record has doubts on 3 of 6 places.", "r²SCAN": 7.78, "PBEsol": 7.76, "RPBE": 7.96}, {"member": "amorphous ZrB₂", "r²SCAN": 6.8, "PBEsol": 6.9, "RPBE": 7.07}, {"member": "amorphous TaB₂", "note": "5 of 6 places gave a value.", "r²SCAN": 7.44, "PBEsol": 7.27, "RPBE": 7.57}], "agreement": {"margin": 0.05, "all methods": {"on_each_member's_sign": {"agree": 3, "disagree": 0}, "on_each_pair's_order": {"agree": 3, "disagree": 0}}, "PBEsol against r²SCAN": {"on_each_member's_sign": {"agree": 3, "disagree": 0}, "on_each_pair's_order": {"agree": 3, "disagree": 0}, "mean_difference": -0.03, "mean_absolute_difference_as_percent_of_the_mean_size": 1.3, "mean_absolute_difference_in_changes_between_members_as_percent_of_their_mean_size": 27.6}, "RPBE against r²SCAN": {"on_each_member's_sign": {"agree": 3, "disagree": 0}, "on_each_pair's_order": {"agree": 3, "disagree": 0}, "mean_difference": 0.193, "mean_absolute_difference_as_percent_of_the_mean_size": 2.6, "mean_absolute_difference_in_changes_between_members_as_percent_of_their_mean_size": 14.3}}}]}